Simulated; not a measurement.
{"formula": "Na5InO4", "space_group": "Pbca", "property": "orbital make-up of the electronic states", "method": {"name": "r²SCAN, with Löwdin's projections of the states", "program": "our DFT code", "known_error": "In our tests on 61 crystals, our DFT code and VASP agreed within 0.05 eV on a centre and 1 point on a share nine times in ten, but another choice of orbitals often changes a share by 10 to 60% of itself, and typically moves a centre by 0.1 eV, or by 0.3 for an early metal's d and 0.7 for a metal's p."}, "notes": ["Our DFT code projects the states on free atoms' orbitals, made orthogonal by Löwdin's method, and our own script averages over energy, so counts and shares are approximate.", "A shell's centre is the mean energy of the middle 80% of its filled states, over all its element's atoms, and its marks are the means around their 10% and 90% points. Its count includes its share of the bonds, so a formally empty shell has one too.", "What a shell has below the lowest energy that is counted, as in the 2s bands of N, O and F, is left out, so its count can be short.", "Energies are from the valence-band top, and states are counted down to −12 eV, or −17 for In 5s. A shell may have gaps between its marks, so its centre is a mean and needn't be a level. Weight in a distant band can pull a mark far out, and the centre too.", "The shares of the highest filled and the lowest empty state are means over any states that are degenerate with them. Those within 0.3 eV can differ, since a flatter band nearby can outweigh that state.", "These states are calculated without spin–orbit coupling, which would split In 5p.", "The remaining notes are on the crystal's structure and ground state.", "The gap of an oxide of Zn, Cd, In or tetravalent Sn in r²SCAN is often half the real one."], "caution": "Some of these results are doubtful; see the notes after them.", "structure": {"cell": {"a": 10.526, "b": 10.728, "c": 10.664}, "sites": [["Na", "8c", 0.0952, 0.1472, 0.1249], ["Na", "8c", 0.1032, 0.6616, 0.881], ["Na", "8c", 0.1323, 0.6184, 0.1502], ["Na", "8c", 0.1425, 0.103, 0.3871], ["Na", "8c", 0.1668, 0.6176, 0.6068], ["In", "8c", 0.1153, 0.1215, 0.8527], ["O", "8c", 0.0005, 0.2438, 0.9569], ["O", "8c", 0.0104, 0.5118, 0.7475], ["O", "8c", 0.2322, 0.2432, 0.753], ["O", "8c", 0.2376, 0.0439, 0.9856]], "relaxed_in": "r²SCAN", "starting_structure": "a calculated one from the Materials Project"}, "values": {"filled_shells": {"In 5s": {"electrons_per_atom": 0.8, "centre_eV": -5.09, "lower_mark_eV": -16.3, "upper_mark_eV": -3.5}, "In 5p": {"electrons_per_atom": 0.9, "centre_eV": -1.68, "lower_mark_eV": -3.3, "upper_mark_eV": -1.2}, "O 2p": {"electrons_per_atom": 5.2, "centre_eV": -0.73, "lower_mark_eV": -2.3, "upper_mark_eV": -0.1}}, "shares_within_0.3_eV_of_the_valence_band_top_percent": {"O 2p": 96, "the rest": 3}, "shares_within_0.3_eV_of_the_conduction_band_bottom_percent": {"O 2p": 12, "In 5s": 7, "In 5p": 1, "the rest": 79}, "shares_of_the_highest_filled_state_percent": {"O 2p": 97, "the rest": 3}, "shares_of_the_lowest_empty_state_percent": {"O 2p": 8, "In 5s": 7, "In 5p": 1, "the rest": 84}}, "ground_state": {"method": "r²SCAN", "program": "our DFT code", "energy_above_hull_meV_per_atom": 0, "magnetic_order": "none"}, "notes_on_the_results": {"notes": ["The rest of the states lies in shells that aren't named, such as most elements' outer s, or in no orbital, as between the atoms. At the conduction-band bottom it is so large that the named shells are a poor description. Most metals' empty p shells aren't projected on, so their neighbours' counts and shares take in part of that weight."]}, "run_times": {"this_property": ["Our DFT code, r²SCAN single point with density of states (80 atoms, 3×3×3 k-mesh, 6×6×6 k-mesh for the density of states): 4.8 min on 16 vCPUs (AMD EPYC)."]}}